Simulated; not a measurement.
{"formula": "Sc2NiSi3", "space_group": "Fmmm", "property": "relaxed structure and formation energy", "method": {"name": "r²SCAN", "program": "dft", "known_error": "On alloys and other crystals with few anions or none in our tests, it missed measured formation enthalpies by 0.05 eV per atom and volumes by 1.5% on average. Its competing phases and elements may have used one too. Put on one zero, their energies agreed within 0.13 meV per atom in nine of ten, but about one magnetic run in fifty ended in another state."}, "notes": ["A learned potential took the relaxation's first steps, and DFT finished it. No distortion of lower symmetry was looked for, except any that an order of spins or orbitals brings, so the crystal may be unstable against one.", "The hull is built from a list of measured and predicted phases of these elements, in the same method. Most of those were relaxed by a learned potential and then loosely by DFT, which in a few left the potential's cell as it was.", "In our tests the cohesive energies of 22 transition metals missed by 0.4 eV per atom on average, and a compound carries its elements' errors in proportion.", "The states at the Fermi level are averaged over about 0.1 eV.", "A label such as Sc1 counts that element's sites, in the structure's order.", "The formation energy is relative to hcp Sc (ferromagnetic in r²SCAN, unlike the real metal; the moments lower it by about 40 meV per atom), ferromagnetic fcc Ni and diamond Si.", "Our list of phases has no other structure of this formula, so none was compared."], "structure": {"cell": {"a": 7.496, "b": 7.73, "c": 13.438}, "sites": [["Sc", "8f", 0.25, 0.25, 0.25], ["Sc", "8g", 0.2451, 0, 0], ["Ni", "8i", 0, 0, 0.3328], ["Si", "8i", 0, 0, 0.1711], ["Si", "16m", 0, 0.2413, 0.4144]], "relaxed_in": "r²SCAN", "before_relaxation": {"source": "a calculated one from the Alexandria database", "space_group": "Fmmm", "cell": {"a": 7.444, "b": 7.777, "c": 13.56}, "sites": [["Sc", "8f", 0.25, 0.25, 0.25], ["Sc", "8g", 0.2449, 0, 0], ["Ni", "8i", 0, 0, 0.3326], ["Si", "8i", 0, 0, 0.1707], ["Si", "16m", 0, 0.242, 0.4148]]}}, "values": {"formation_energy_eV_per_atom": -0.772, "energy_above_hull_meV_per_atom": 31, "cohesive_energy_eV_per_atom": 5.22, "band_gap_eV": 0.0, "states_at_fermi_level_per_eV_per_atom": 0.46, "unenhanced_sommerfeld_coefficient_mJ_per_K2_per_mol_of_atoms": 1.07, "density_g_per_cm3": 3.97, "volume_Å3_per_atom": 16.22, "magnetic_order": "none", "dimensions_of_bonding": 3, "is_polar": false, "nearest_neighbours_Å": {"Ni–Si": 2.16, "Sc–Si": 2.89}, "neighbours": {"Sc1": "8 Si (4 at 2.89 and 4 at 2.90 Å) and 4 Ni at 2.91 Å", "Sc2": "10 Si (4 at 2.91, 2 at 2.94 and 4 at 2.95 Å), 2 Ni at 2.95 Å and 1 Sc at 3.67 Å", "Ni": "3 Si (2 at 2.16 and 1 at 2.17 Å) and 6 Sc (4 at 2.91 and 2 at 2.95 Å)", "Si1": "1 Ni at 2.17 Å, 2 Si at 2.31 Å and 6 Sc (4 at 2.89 and 2 at 2.94 Å)", "Si2": "1 Ni at 2.16 Å, 2 Si at 2.30 and 2.31 Å and 6 Sc (2 at 2.90, 2 at 2.91 and 2 at 2.95 Å)"}, "lowest_mixture_of_other_formulas": [{"formula": "ScNiSi2", "space_group": "Cmcm", "share_of_atoms": 0.667, "formation_energy_eV_per_atom": -0.771, "structure_is_by_analogy": true}, {"formula": "ScSi", "space_group": "Cmcm", "share_of_atoms": 0.333, "formation_energy_eV_per_atom": -0.87, "structure_is_from": "the Materials Project"}], "energy_above_that_mixture_meV_per_atom": 31}, "notes_on_the_results": {"notes": ["The relaxed crystal is itself among the listed phases, one from Alexandria.", "No lower state came from starting with parallel or opposed spins."]}, "run_times": {"relaxation_and_ground_state": ["The learned potential PET-OMat, first guess at the structure, which DFT may not use (12 atoms): 9 s on 4 vCPUs (AMD EPYC).", "r²SCAN single point, 8 runs (12 atoms): from 6 s (192 k-points, light settings) to 44 s (192 k-points, spin-polarised, light settings) on 4 vCPUs (Intel Xeon), summing to 3.2 min.", "r²SCAN single point, 3 runs (24 atoms, 96 k-points, spin-polarised, light settings): 14 to 30 s each on 16 vCPUs, summing to 59 s.", "r²SCAN relaxation (12 atoms, 200 k-points, 6 steps): 39 s on 4 vCPUs (Intel Xeon Platinum 8488C).", "r²SCAN single point with band energies (12 atoms, 243 k-points, bands at 216 k-points): 10 s on 16 vCPUs (AMD EPYC).", "Together these used 34 vCPU-minutes."]}}